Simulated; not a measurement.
{"formula": "PdUSe4", "space_group": "P2/m", "property": "magnetic ground state among collinear orders", "method": {"name": "r²SCAN+rVV10", "program": "dft", "known_error": "On compounds of Ce, Yb and the actinides in our tests, it told rightly whether a magnet has a net moment or is an antiferromagnet in 29 of 41, and gave moments to 30 of 43 that have no magnetic order. Its competing phases and elements may have used any of our builds. Put on one zero, their energies agreed within 0.13 meV per atom in nine of ten, but about one magnetic run in fifty ended in another state."}, "notes": ["The moments are spins alone, and a site's is that within a sphere whose radius is about 0.4 of its atom's shortest bond.", "A label such as Se2 counts that element's sites, in the structure's order.", "The values with spin–orbit coupling rest on a further run, with no atom moved and the spins started along c. All the others leave it out. A small change in an actinide's spin doesn't show that the coupling matters little.", "A partly filled 5f shell has several states in r²SCAN, and a calculation can end in one that is up to 0.1 eV per atom above the lowest, with another gap and another ranking of the magnetic orders.", "The moments on uranium are the spins alone, without the orbital moment, which opposes the spin and is usually as large or larger. The real moments on uranium, and their order, may be quite different, or they may vanish.", "The fillings of the 5f orbitals in these states weren't compared, so some of the difference between them may not be a coupling of the spins.", "r²SCAN puts the filled 5f levels of uranium too high and the empty ones too low, which can close a gap.", "r²SCAN+rVV10 can give a metal moments that are too large, or that the real one lacks, and can choose the wrong order."], "caution": "Some of these results are doubtful; see the notes after them.", "structure": {"cell": {"a": 6.039, "b": 3.936, "c": 6.213, "beta": 95.88}, "sites": [["Pd", "1a", 0, 0, 0], ["U", "1e", 0.5, 0.5, 0], ["Se", "2m", 0.3184, 0, 0.7252], ["Se", "2n", 0.1495, 0.5, 0.2425]], "relaxed_in": "r²SCAN+rVV10", "starting_structure": "a calculated one from the Alexandria database"}, "values": {"magnetic_order": "antiferromagnetic", "kind_of_order_is_decided_in_this_method": true, "net_moment_μB_per_formula_unit": 0.0, "site_moments_μB": {"U": [1.4, -1.4], "Se2": [0.07, -0.07]}, "with_spin_orbit": {"sizes_of_spin_moments_μB": {"U": 1.25}}, "without_it_on_the_same_k_points": {"sizes_of_spin_moments_μB": {"U": 1.41}}, "list_of_orders": [{"order": "spins opposed in all of the U–U pairs at 3.89 Å, none at 6.05 Å and none at 6.18 Å", "energy_meV_per_magnetic_atom": -92}, {"order": "spins opposed in all of the U–U pairs at 3.89 Å, half at 6.05 Å and half at 6.18 Å", "energy_meV_per_magnetic_atom": -92}, {"order": "the ground state's order (spins opposed in all of the U–U pairs at 3.89 Å, none at 6.05 Å and all at 6.18 Å)", "energy_meV_per_magnetic_atom": -90}, {"order": "spins opposed in all of the U–U pairs at 3.89 Å, half at 6.05 Å and all at 6.18 Å", "energy_meV_per_magnetic_atom": -90}, {"order": "parallel spins", "energy_meV_per_magnetic_atom": 0}]}, "ground_state": {"method": "r²SCAN+rVV10", "program": "dft", "energy_above_hull_meV_per_atom": 91}, "notes_on_the_results": {"notes": ["By their coarse meshes of k-points, the list's energies can be several meV off.", "Spins are opposed in all of the U–U pairs at 3.94 Å. The spins form alternating (011) layers, 3.3 Å apart.", "This is the lowest state found from 16 collinear starts. The list's distances and energies, per U, are from rougher runs with fewer k-points, on the structure relaxed from parallel spins. With the two compared states relaxed and with the full k-points, this state lies 105 meV per U below parallel spins. The order that is lowest in the list ends 0.2 meV per U above this one. The list leaves out further states, from −89 up."]}}